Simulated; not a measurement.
{"formula": "Y3RhSi3", "space_group": "Pnma", "property": "Bader charges", "method": {"name": "r²SCAN, with Bader's analysis of the density", "program": "our DFT code", "known_error": "In our tests on over 100 crystals, our DFT code's and VASP's mean charges of an element differed by 0.01 e in the median, and by about 0.3 e at most, in perchlorates, where our DFT code's match a calculation with all the electrons."}, "notes": ["Sites are numbered by element in the order of the structure's list, and are given only where an element's atoms differ by 0.05 e or more.", "A Bader charge is not an oxidation state: in a salt it's usually smaller, and in an alloy it also counts how the atoms share the space.", "Our own script averages the atoms' charges, and gives any maximum of the density on a bond between two like atoms of a non-metal or metalloid to those atoms.", "Electrons between the atoms, as in an electride, count as an atom's unless the density has a maximum there."], "caution": "The crystal's structure or ground state is in some doubt; see the notes after the results.", "structure": {"cell": {"a": 12.376, "b": 4.228, "c": 10.673}, "sites": [["Y", "4c", 0.0217, 0.25, 0.1187], ["Y", "4c", 0.1032, 0.25, 0.4193], ["Y", "4c", 0.3016, 0.25, 0.1621], ["Rh", "4c", 0.1828, 0.25, 0.8894], ["Si", "4c", 0.0414, 0.25, 0.7026], ["Si", "4c", 0.3213, 0.25, 0.5112], ["Si", "4c", 0.3409, 0.25, 0.7463]], "relaxed_in": "r²SCAN", "starting_structure": "a guess, made by putting other elements into another crystal's structure, and relaxing or resizing it with learned potentials"}, "values": {"mean_charges_e": {"Y": 1.57, "Rh": -1.28, "Si": -1.14}, "charges_of_unlike_sites_e": {"Y1": 1.58, "Y2": 1.53, "Y3": 1.6, "Si1": -1.54, "Si2": -0.84, "Si3": -1.05}, "mean_basin_volumes_Å3": {"Y": 15.9, "Rh": 23.6, "Si": 22.8}}, "ground_state": {"method": "r²SCAN", "program": "our DFT code", "energy_above_hull_meV_per_atom": 12, "magnetic_order": "ferromagnetic", "kind_of_order_is_decided_in_this_method": false}, "notes_on_the_results": {"notes": ["The remaining notes are on the crystal's structure and ground state.", "The crystal lies 12 meV per atom above another structure of this formula, one from the Materials Project in space group C2/m.", "The magnetic order is undecided, since a rougher run with opposed spins, which are slight within the atomic spheres, ended near or below parallel spins and wasn't followed up. DFT often gives a metal weak moments that the real one lacks, so this one's may not be real."]}, "run_times": {"this_property": ["Our DFT code, r²SCAN single point with Bader charges (28 atoms, 162 k-points, spin-polarised): 2.4 min on 16 vCPUs (Intel Xeon)."]}}